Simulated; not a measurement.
{"formula": "Rb4SnSiS6", "space_group": "Cm", "property": "spin–orbit splittings at the band edges", "method": {"name": "r²SCAN with spin–orbit coupling", "program": "dft", "known_error": "In our tests on 11 semiconductors with no atom heavier than tellurium, r²SCAN's split-off energies were typically 5% under the measured ones (in Carrier and Wei, arXiv:cond-mat/0403409), while its gaps are usually too narrow, and its spin splittings have had only one test against measurement (Sakano et al., arXiv:1205.3005)."}, "notes": ["The bands, and so the gap, were made self-consistent with spin–orbit coupling, with no atom moved.", "The remaining notes are on the crystal's structure and ground state.", "The gap in r²SCAN+rVV10 is typically 20 to 30% too narrow, by our tests."], "structure": {"cell": {"a": 13.511, "b": 6.888, "c": 9.667, "beta": 124.96}, "sites": [["Rb", "2a", 0, 0, 0], ["Rb", "2a", 0.1645, 0, 0.729], ["Rb", "2a", 0.3907, 0, 0.5476], ["Rb", "2a", 0.77, 0, 0.1758], ["Sn", "2a", 0.6974, 0, 0.5484], ["Si", "2a", 0.4544, 0, 0.1757], ["S", "2a", 0.2855, 0, 0.135], ["S", "2a", 0.4619, 0, 0.9668], ["S", "2a", 0.6924, 0, 0.7853], ["S", "2a", 0.8842, 0, 0.5864], ["S", "4b", 0.0605, 0.253, 0.3433]], "relaxed_in": "r²SCAN+rVV10", "starting_structure": "a calculated one from the Open Quantum Materials Database"}, "values": {"r²SCAN_gap_without_the_coupling_eV": 2.79, "r²SCAN_gap_with_the_coupling_eV": 2.79, "valence_top_at": "Γ", "conduction_bottom_at": "Γ", "valence_spin_splitting_meV": 0, "valence_spin_splitting_coefficient_α_eV_Å": "under 0.05", "conduction_spin_splitting_meV": 0, "conduction_spin_splitting_coefficient_α_eV_Å": "under 0.05"}, "ground_state": {"method": "r²SCAN+rVV10", "program": "dft", "energy_above_hull_meV_per_atom": 7, "magnetic_order": "none"}, "notes_on_the_results": {"notes": ["Without the coupling, neither edge is a threefold level that lies clear of the other bands, so no split-off energy is given.", "Spins at the valence edge: the band's two branches lie within 1 meV of each other. Near Γ they have no splitting that is linear in k, or one with a coefficient under 0.05 eV Å. The fit gives about 0.022, which is too small to be resolved here.", "Spins at the conduction edge: the band's two branches lie within 1 meV of each other. Near Γ they have no splitting that is linear in k, or one with a coefficient under 0.05 eV Å. The fit gives about 0.005, which is too small to be resolved here.", "The remaining notes are on the crystal's structure and ground state.", "The crystal's relaxation began in space group P1 with 12 atoms in the primitive cell, and ended within 0.03 Å of the higher symmetry of space group Cm."]}, "run_times": {"this_property": ["r²SCAN single point (12 atoms, 36 k-points): 30 s on 4 vCPUs (Intel Xeon).", "r²SCAN single point (12 atoms, 120 k-points): 19 s on 16 vCPUs (Intel Xeon).", "r²SCAN single point with band energies (12 atoms, 36 k-points, bands at 130 k-points): 36 s on 16 vCPUs (Intel Xeon).", "r²SCAN single point with band energies (12 atoms, 36 k-points, bands at 7 k-points): 28 s on 4 vCPUs (Intel Xeon).", "r²SCAN+SOC single point with band energies (12 atoms, 36 k-points, with a search for the band edges over many further k-points): 86 s on 16 vCPUs (Intel Xeon).", "Together these used 41 vCPU-minutes."]}}